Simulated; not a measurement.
{"formula": "YMoSi", "space_group": "Pnma", "property": "orbital make-up of the electronic states", "method": {"name": "r²SCAN, with Löwdin's projections of the states", "program": "our DFT code", "known_error": "In our tests on 61 crystals, our DFT code and VASP agreed within 0.05 eV on a centre and 1 point on a share nine times in ten, but another choice of orbitals often changes a share by 10 to 60% of itself, and typically moves a centre by 0.1 eV, or by 0.3 for an early metal's d and 0.7 for a metal's p."}, "notes": ["Our DFT code projects the states on free atoms' orbitals, made orthogonal by Löwdin's method, and our own script averages over energy, so counts and shares are approximate.", "A shell's centre is the mean energy of the middle 80% of its filled states, over all its element's atoms, and its marks are the means around their 10% and 90% points. Its count includes its share of the bonds, so a formally empty shell has one too.", "Energies are from the Fermi level, and states are counted down to −17 eV. A shell may have gaps between its marks, so its centre is a mean and needn't be a level. Weight in a distant band can pull a mark far out, and the centre too.", "Densities of states are of both spins, and are converged to about 5%, except beside narrow peaks and in dips. Those at the Fermi level are averaged over about 0.1 eV, so beside a steep edge they take in its tail.", "The rest of the states lies in shells that aren't named, such as most elements' outer s, or in no orbital, as between the atoms. Most metals' empty p shells aren't projected on, so their neighbours' counts and shares take in part of that weight.", "The d shell of Y is wide enough to take in part of the neighbours' states, so its weight in the filled states and at the Fermi level can be too high."], "values": {"filled_shells": {"Y 4d": {"electrons_per_atom": 2.2, "centre_eV": -1.87, "lower_mark_eV": -6.1, "upper_mark_eV": -0.3}, "Mo 4d": {"electrons_per_atom": 5.3, "centre_eV": -1.97, "lower_mark_eV": -4.3, "upper_mark_eV": -0.5}, "Si 3p": {"electrons_per_atom": 3.0, "centre_eV": -2.56, "lower_mark_eV": -4.1, "upper_mark_eV": -0.8}}, "states_at_the_fermi_level_per_eV_per_atom": 0.52, "mean_states_per_eV_per_atom_in_ranges_from_the_fermi_level": {"−1.5 to 0 eV": 0.92, "−0.3 to 0 eV": 0.68, "0 to 0.3 eV": 0.39, "0 to 1.5 eV": 0.53}, "shares_at_the_fermi_level_percent": {"Mo 4d": 50, "Y 4d": 35, "Si 3p": 8, "the rest": 6}, "states_at_the_fermi_level_per_eV_per_atom_of_its_element": {"Y 4d": 0.56, "Mo 4d": 0.79, "Si 3p": 0.12}}, "structure": {"cell": {"a": 7.281, "b": 3.718, "c": 8.49}, "sites": [["Y", "4c", 0.0428, 0.25, 0.1663], ["Mo", "4c", 0.1185, 0.25, 0.5521], ["Si", "4c", 0.2648, 0.25, 0.8665]], "relaxed_in": "r²SCAN", "starting_structure": "a calculated one from the Alexandria database"}, "ground_state": {"method": "r²SCAN", "program": "our DFT code", "energy_above_hull_meV_per_atom": 45, "magnetic_order": "none"}, "notes_on_the_results": {"notes": ["Within 1.5 eV of the Fermi level the density of states, per eV and atom and averaged over about 0.1 eV, is highest (1.18) at −0.90 eV. Within 1.5 eV of the Fermi level it is lowest (0.23) at +0.45 eV."]}, "run_times": {"this_property": ["Our DFT code, r²SCAN single point with density of states (12 atoms, 250 k-points, 1,296-point k-mesh for the density of states): 29 s on 16 vCPUs (AMD EPYC)."]}}